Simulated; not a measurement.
{"formula": "HfPd6Al5", "space_group": "Immm", "property": "relaxed structure and formation energy", "method": {"name": "r²SCAN", "program": "dft", "known_error": "On alloys and other crystals with few anions or none in our tests, it missed measured formation enthalpies by 0.05 eV per atom and volumes by 1.5% on average. Its competing phases and elements may have used any of our builds. Put on one zero, their energies agreed within 0.13 meV per atom in nine of ten, but about one magnetic run in fifty ended in another state."}, "notes": ["A learned potential took the relaxation's first steps, and DFT finished it. No distortion of lower symmetry was looked for, except any that an order of spins or orbitals brings, so the crystal may be unstable against one.", "The values with spin–orbit coupling rest on a further run, with no atom moved. All the others leave it out.", "The hull is built from a list of measured and predicted phases of these elements, in the same method. Most of those were relaxed by a learned potential and then loosely by DFT, which in a few left the potential's cell as it was.", "In our tests the cohesive energies of 22 transition metals missed by 0.4 eV per atom on average, and a compound carries its elements' errors in proportion.", "The states at the Fermi level are averaged over about 0.1 eV.", "A label such as Pd1 counts that element's sites, in the structure's order.", "The formation energy is relative to hcp Hf, fcc Pd (ferromagnetic in r²SCAN, unlike the real metal; the moments lower that metal by about 10 meV per Pd atom) and fcc Al.", "Our list of phases has no other structure of this formula, so none was compared."], "structure": {"cell": {"a": 4.378, "b": 6.256, "c": 13.105}, "sites": [["Hf", "2a", 0, 0, 0], ["Pd", "4h", 0, 0.2378, 0.5], ["Pd", "8l", 0, 0.2549, 0.1697], ["Al", "2d", 0.5, 0, 0.5], ["Al", "4i", 0, 0, 0.3321], ["Al", "4j", 0.5, 0, 0.1658]], "relaxed_in": "r²SCAN", "before_relaxation": {"source": "a calculated one from the Alexandria database", "space_group": "Immm", "cell": {"a": 4.395, "b": 6.349, "c": 13.146}, "sites": [["Hf", "2a", 0, 0, 0], ["Pd", "4h", 0, 0.2359, 0.5], ["Pd", "8l", 0, 0.2558, 0.1697], ["Al", "2d", 0.5, 0, 0.5], ["Al", "4i", 0, 0, 0.332], ["Al", "4j", 0.5, 0, 0.1646]]}}, "values": {"formation_energy_eV_per_atom": -0.833, "energy_above_hull_meV_per_atom": 63, "cohesive_energy_eV_per_atom": 4.91, "band_gap_eV": 0.0, "states_at_fermi_level_per_eV_per_atom": 0.36, "unenhanced_sommerfeld_coefficient_mJ_per_K2_per_mol_of_atoms": 0.86, "density_g_per_cm3": 8.81, "volume_Å3_per_atom": 14.96, "magnetic_order": "none", "formation_energy_with_spin_orbit_eV_per_atom": -0.832, "band_gap_with_spin_orbit_eV": 0.0, "states_at_fermi_level_with_spin_orbit_per_eV_per_atom": 0.36, "dimensions_of_bonding": 3, "is_polar": false, "nearest_neighbours_Å": {"Pd–Al": 2.65, "Hf–Pd": 2.74}, "neighbours": {"Hf": "8 Pd at 2.74 Å and 6 Al (4 at 3.08 and 2 at 3.13 Å)", "Pd1": "6 Al (2 at 2.65, 2 at 2.66 and 2 at 2.72 Å), 2 Hf at 2.74 Å and 5 Pd (1 at 2.98 and 4 at 3.12 Å)", "Pd2": "7 Al at 2.65 to 2.71 Å, 1 Hf at 2.74 Å and 6 Pd at 3.04 to 3.19 Å", "Al1": "8 Pd (4 at 2.65 and 4 at 2.70 Å), 4 Al at 3.10 Å and 2 Hf at 3.13 Å", "Al2": "8 Pd (4 at 2.66 and 4 at 2.67 Å) and 6 Al (2 at 3.09, 2 at 3.10 and 2 at 3.13 Å)", "Al3": "8 Pd (2 at 2.65, 4 at 2.71 and 2 at 2.72 Å), 2 Hf at 3.08 Å and 4 Al (2 at 3.09 and 2 at 3.13 Å)"}, "lowest_mixture_of_other_formulas": [{"formula": "PdAl", "space_group": "P2_13", "share_of_atoms": 0.667, "formation_energy_eV_per_atom": -0.926, "structure_is_from": "the Materials Project"}, {"formula": "Pd2HfAl", "space_group": "Fm-3m", "share_of_atoms": 0.333, "formation_energy_eV_per_atom": -0.834, "structure_is_from": "the Materials Project"}], "energy_above_that_mixture_meV_per_atom": 63}, "notes_on_the_results": {"notes": ["No lower state came from starting with parallel spins."]}, "run_times": {"relaxation_and_ground_state": ["The learned potential PET-MAD, first guess at the structure, which DFT may not use (12 atoms): 13 s on 4 vCPUs (Intel Xeon).", "r²SCAN single point, 5 runs (12 atoms): from 9 s (200 k-points, light settings) to 22 s (480 k-points) on 4 vCPUs (AMD EPYC), summing to 75 s.", "r²SCAN relaxation, 2 runs (12 atoms): 9 s (192 k-points, 6 steps) and 12 s (480 k-points, 5 steps) on 16 vCPUs (AMD EPYC).", "r²SCAN single point with band energies (12 atoms, 243 k-points, bands at 220 k-points): 13 s on 16 vCPUs (AMD EPYC).", "r²SCAN single point with density of states (12 atoms, 135 k-points, 1,080-point k-mesh for the density of states): 9 s on 16 vCPUs (AMD EPYC).", "r²SCAN+SOC single point with density of states (12 atoms, 135 k-points, 1,080-point k-mesh for the density of states): 21 s on 16 vCPUs (AMD EPYC).", "Together these used 23 vCPU-minutes."]}}